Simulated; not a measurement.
{"formula": "KBaAu3H6", "space_group": "R3", "property": "relaxed structure and formation energy", "method": {"name": "r²SCAN", "program": "dft", "known_error": "On compounds other than oxides and halides in our tests, it missed measured formation enthalpies by 0.06 eV per atom and volumes by 1.6% on average. Its competing phases and elements may have used any of our builds. Put on one zero, their energies agreed within 0.13 meV per atom in nine of ten, but about one magnetic run in fifty ended in another state."}, "notes": ["The values with spin–orbit coupling rest on a further run, with no atom moved. All the others leave it out.", "The hull is built from a list of measured and predicted phases of these elements, in the same method. Most of those were relaxed by a learned potential and then loosely by DFT, which in a few left the potential's cell as it was.", "In our tests the cohesive energies of 22 transition metals missed by 0.4 eV per atom on average, and a compound carries its elements' errors in proportion.", "The formation energy leaves out zero-point energy, which matters with so much hydrogen.", "A label such as H1 counts that element's sites, in the structure's order.", "The formation energy is relative to bcc K, bcc Ba, fcc Au and H₂ molecules.", "Our list of phases has no other structure of this formula, so none was compared.", "The gap in r²SCAN is typically 20 to 30% too narrow, by our tests.", "With spin–orbit coupling a gap in r²SCAN is usually too narrow, so it needn't be nearer the real one than the gap without."], "values": {"formation_energy_eV_per_atom": -0.264, "energy_above_hull_meV_per_atom": 74, "cohesive_energy_eV_per_atom": 2.73, "band_gap_eV": 2.79, "gap_is_direct": false, "least_direct_gap_eV": 2.82, "density_g_per_cm3": 5.2, "volume_Å3_per_atom": 22.45, "magnetic_order": "none", "formation_energy_with_spin_orbit_eV_per_atom": -0.264, "band_gap_with_spin_orbit_eV": 2.56, "least_direct_gap_with_spin_orbit_eV": 2.58, "dimensions_of_bonding": 3, "is_polar": true, "nearest_neighbours_Å": {"Au–H": 1.64, "Ba–H": 2.74, "K–H": 2.82}, "neighbours": {"K": "6 H (3 at 2.82 and 3 at 2.88 Å)", "Ba": "6 H (3 at 2.74 and 3 at 2.82 Å)", "Au": "2 H at 1.64 and 1.65 Å (174° apart)", "H1": "1 Au at 1.64 Å, 1 Ba at 2.74 Å and 1 K at 2.88 Å", "H2": "1 Au at 1.65 Å, 1 K at 2.82 Å and 1 Ba at 2.82 Å"}, "shortest_distances_of_other_pairs_Å": {"Au–Au": 3.06, "Ba–Au": 3.21, "K–Au": 3.83}, "lowest_mixture_of_other_formulas": [{"formula": "BaAu2H", "space_group": "P-6m2", "share_of_atoms": 0.364, "formation_energy_eV_per_atom": -0.625, "structure_is_from": "our own calculations"}, {"formula": "KAuH2", "space_group": "P4/mbm", "share_of_atoms": 0.364, "formation_energy_eV_per_atom": -0.306, "structure_is_from": "our own calculations"}, {"formula": "H2", "share_of_atoms": 0.273}], "energy_above_that_mixture_meV_per_atom": 74}, "structure": {"cell": {"a": 7.718, "c": 14.364}, "sites": [["K", "3a", 0, 0, 0], ["Ba", "3a", 0, 0, 0.4482], ["Au", "9b", 0.0691, 0.521, 0.9032], ["H", "9b", 0.0145, 0.2881, 0.3316], ["H", "9b", 0.0281, 0.7616, 0.1411]], "relaxed_in": "r²SCAN", "before_relaxation": {"source": "a calculated one from the Alexandria database", "space_group": "R3", "cell": {"a": 7.657, "c": 14.666}, "sites": [["K", "3a", 0, 0, 0], ["Ba", "3a", 0, 0, 0.4416], ["Au", "9b", 0.0648, 0.51, 0.9028], ["H", "9b", 0.0117, 0.2952, 0.3318], ["H", "9b", 0.0392, 0.7712, 0.1403]]}}, "notes_on_the_results": {"notes": ["DFT reaches this structure both by itself and after a learned potential has taken the relaxation's first steps. No distortion of lower symmetry was looked for, except any that an order of spins or orbitals brings, so the crystal may be unstable against one.", "No moments survive from a start with parallel spins.", "The band gap is indirect, from a point near k = (0, 0, 0.89) to the zone-boundary point k = (0, 0, 1.5). At their nearest, the two edges' k-points lie 0.27 Å⁻¹ apart. The least direct gap lies at a point near k = (0, 0, 1.44). Here k is in the reciprocal axes of the conventional cell."]}, "run_times": {"relaxation_and_ground_state": ["The learned potential PET-MAD, first guess at the structure, which DFT may not use (11 atoms): 23 s on 4 vCPUs (AMD EPYC).", "r²SCAN single point, 4 runs (11 atoms): from 12 s (3×3×3 k-mesh) to 18 s (162 k-points) on 4 vCPUs (Intel Xeon), summing to 62 s.", "r²SCAN relaxation, 2 runs (11 atoms): 13 s (3×3×3 k-mesh, 5 steps) and 16 s (50 k-points, 8 steps) on 4 vCPUs (Intel Xeon).", "r²SCAN single point with band energies, 3 runs (11 atoms, 50 k-points): from 13 s (bands at 21 k-points) to 34 s (bands at 72 k-points) on 4 vCPUs (Intel Xeon), summing to 61 s.", "r²SCAN+SOC single point with band energies, 2 runs (11 atoms, 3×3×3 k-mesh): 6 s (with a search for the band edges over many further k-points) and 10 s (bands at 10 k-points) on 16 vCPUs.", "Together these used 16 vCPU-minutes."]}}